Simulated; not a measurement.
{"formula": "PtAs2", "space_group": "Pa-3", "property": "relaxed structure and ground state", "method": {"name": "PBE+D3", "program": "dft", "in_general": "The crystal is relaxed with density functional theory in a plane-wave PAW code, using PBE+D3, with spin. That is PBE, a GGA functional, with the D3(BJ) correction for dispersion forces. DFT starts from a learned potential's guess (PET-MAD or PET-OMat) where that lies near the starting structure, and from the starting structure too where the guess goes far. A few collinear magnetic orders are tried wherever a moment survives, and the relaxation keeps the starting symmetry unless such an order lowers it. All this is at 0 K, for perfectly ordered crystals, without zero-point energy, spin–orbit coupling or a Hubbard U."}, "values": {"volume_Å3_per_atom": 17.92, "density_g_per_cm3": 10.65, "formation_energy_eV_per_atom": -0.531, "band_gap_eV": 0.21, "least_direct_gap_eV": 0.98, "magnetic_order": "none"}, "structure": {"cell": {"a": 5.991}, "sites": [["Pt", "4a", 0, 0, 0], ["As", "8c", 0.3832, 0.3832, 0.3832]], "relaxed_in": "PBE+D3", "starting_structure": "a measured one from the Crystallography Open Database", "before_relaxation": {"space_group": "Pa-3", "cell": {"a": 5.967}, "sites": [["Pt", "4a", 0, 0, 0], ["As", "8c", 0.383, 0.383, 0.383]]}}, "measured": ["Measured at an unlisted temperature: a = 5.967 Å (Stassen and Heyding, Canadian Journal of Chemistry, 1968; COD 9012408). The relaxed volume is 1.2% larger. In the measured cell, the relaxed fractional coordinates put every atom within 0.01 Å of its measured place."], "notes_on_the_results": {"notes": ["Relaxed PtAs₂: space group Pa-3, 12 atoms in the primitive cell, 17.92 Å³ per atom, 10.65 g/cm³", "Neighbours: Pt has 6 As at 2.50 Å [PtAs₆ octahedron, angles 86 to 94°]. As has 1 As at 2.42 Å and 3 Pt at 2.50 Å.", "Formation energy: −0.531 eV per atom, from fcc Pt (space group Fm-3m) and grey As (space group R-3m).", "Magnetism: no moments survive from a start with parallel spins.", "Band gap (PBE+D3): 0.21 eV, indirect, from a point near k = (0.39, 0, 0.35) to R. The least direct gap is 0.98 eV, at R. Here k is in the reciprocal axes of the conventional cell."]}, "run_times": {"this_calculation": ["PBE+D3 single point, 3 runs (12 atoms): from 7 s (250 k-points) to 12 s (54 k-points, spin-polarised) on 4 vCPUs (Intel Xeon), summing to 30 s.", "PBE+D3 relaxation (12 atoms, 5×5×5 k-mesh, 5 steps): 87 s on 4 vCPUs (Intel Xeon).", "PBE+D3 single point with band energies, 3 runs (12 atoms, 108 k-points): from 31 s (bands at 63 k-points) to 41 s (bands at 89 k-points) on 4 vCPUs (Intel Xeon), summing to 1.8 min.", "s-dftd3, D3 dispersion energies at several volumes (12 atoms): 1 s on 4 vCPUs (Intel Xeon).", "Together these used 15 vCPU-minutes."]}}